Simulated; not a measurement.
{"formula": "C10H12O4", "space_group": "P2_1/c", "property": "spin–orbit splittings at the band edges", "method": {"name": "r²SCAN with spin–orbit coupling", "program": "dft", "known_error": "In our tests on 11 semiconductors with no atom heavier than tellurium, r²SCAN's split-off energies were typically 5% under the measured ones (in Carrier and Wei, arXiv:cond-mat/0403409), while its gaps are usually too narrow, and its spin splittings have had only one test against measurement (Sakano et al., arXiv:1205.3005)."}, "notes": ["The bands, and so the gap, were made self-consistent with spin–orbit coupling, with no atom moved.", "The crystal has an inversion, which with time reversal keeps every level twofold, so no band's spins are split.", "Coordinates of k are in the reciprocal axes of the conventional cell.", "The remaining notes are on the crystal's structure and ground state.", "In a crystal of molecules, the gap in r²SCAN+rVV10 was typically 35 to 45% narrower than by G₀W₀ in our tests."], "structure": {"cell": {"a": 8.369, "b": 5.354, "c": 11.687, "beta": 124.03}, "sites": [["C", "4e", 0.0148, 0.0471, 0.3822], ["C", "4e", 0.0872, 0.1847, 0.6125], ["C", "4e", 0.1652, 0.1436, 0.5247], ["C", "4e", 0.3058, 0.1591, 0.0345], ["C", "4e", 0.454, 0.1368, 0.6035], ["H", "4e", 0.0147, 0.6592, 0.4324], ["H", "4e", 0.0912, 0.6959, 0.1736], ["H", "4e", 0.0823, 0.0066, 0.3269], ["H", "4e", 0.2042, 0.243, 0.7159], ["H", "4e", 0.2808, 0.0936, 0.9373], ["H", "4e", 0.3339, -0.0002, 0.1016], ["O", "4e", 0.3333, 0.5381, 0.0984], ["O", "4e", 0.3773, 0.6105, 0.8483]], "relaxed_in": "r²SCAN+rVV10", "starting_structure": "a measured one from the Crystallography Open Database"}, "values": {"r²SCAN_gap_without_the_coupling_eV": 5.7, "r²SCAN_gap_with_the_coupling_eV": 5.7, "valence_top_at": "zone-boundary point k = (0.5, 0, 0)", "conduction_bottom_at": "zone-boundary point k = (0.5, 0.5, 0)", "valence_spin_splitting_meV": 0, "valence_spin_splitting_coefficient_α_eV_Å": 0, "conduction_spin_splitting_meV": 0, "conduction_spin_splitting_coefficient_α_eV_Å": 0}, "ground_state": {"method": "r²SCAN+rVV10", "program": "dft", "energy_above_hull_meV_per_atom": 193, "magnetic_order": "none"}, "notes_on_the_results": {"notes": ["Without the coupling, neither edge is a threefold level that lies clear of the other bands, so no split-off energy is given.", "The remaining notes are on the crystal's structure and ground state.", "Its volume ends 7% smaller than in the measured structure from which it began. The calculation leaves out thermal and zero-point expansion."]}, "run_times": {"this_property": ["r²SCAN single point, 2 runs (52 atoms): 4 s (24 k-points) and 15 s (96 k-points) on 16 vCPUs.", "r²SCAN single point with band energies, 2 runs (52 atoms, 24 k-points): 10 s (bands at 34 k-points) and 16 s (bands at 78 k-points) on 16 vCPUs (Intel Xeon).", "r²SCAN+SOC single point with band energies (52 atoms, 24 k-points, with a search for the band edges over many further k-points): 9 s on 16 vCPUs (AMD EPYC).", "Together these used 14 vCPU-minutes."]}}